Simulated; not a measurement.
{"material": "amorphous Si₀.₇Zr₀.₃O₁.₄₅N₀.₃₆ on InP", "family": "amorphous insulators on silicon, germanium and other cubic channels", "design": {"channel": "InP", "host": "Si", "guest": "Zr", "share": 0.3, "nitrogen": 0.2}, "what": "one periodic stack of amorphous Si₀.₇Zr₀.₃O₁.₄₅N₀.₃₆ and InP(001), with two interfaces", "formula": "In48Zr17N22O91P40Si39", "method": "A stack is periodic, with two abrupt interfaces on InP(001), and has no native oxide, interlayer, hydrogen or fixed charge. Both of the channel's faces end in In. The insulator has just enough extra anions to take the electrons of the faces' cut bonds. The insulator was melted and quenched between the faces by the learned potential PET-MAD, with every mass set to 25 u, under restraints that keep the channel whole, its back bonds free of anions, the anions apart and the film unpolarised. Then r²SCAN relaxed it for up to about eight steps at one k-point, with the channel's inner planes held, and lined up the two sides by the potentials at their atoms. The insulator's edges are medians over 6 cells of the glass alone, which PET-MAD quenched and r²SCAN relaxed. They are from PBE0 with 1/ε∞ of exact exchange, in one snapshot of PET-MAD's zero-point and 300 K vibrations. The channel's edges are HSE06's at r²SCAN's lattice, with the valence edge raised as spin–orbit coupling raises r²SCAN's. The code is our DFT code, but for the channel's lattice and spin–orbit shift and the glass's ε∞, which are VASP's.", "check_against_measurements": {"summary": "This method failed its check, against internal photoemission from one group on 12 channels and photoemission from seven groups on silicon. Between channels, a change in the insulator's conduction edge over the channel's valence edge was 0.68 eV off (root mean square), where 0.5 was allowed and predicting no change gives 0.70. A change of insulator was 0.69 eV off for electrons, against 0.64, and 0.87 for holes, against 0.92. Without silica, both were about twice as far off as predicting no change. Against internal photoemission, the conduction edges of insulators other than silica lay 0.5 eV too low on silicon, on average, and 0.5 eV too high on germanium. Barriers for holes were 0.7 eV too high on average, and Al₂O₃'s and HfO₂'s on silicon 0.9 to 2.3 eV too high. Nine of the alloy channels weren't compared, SiGe among them. The channel's gap, which the barrier for electrons subtracts, is unchecked, as are the density, the permittivity and the bonds.", "properties": {}}, "caveats": ["The potential feels no long-range field, and it sets where the ions near the interface end up, and so the interface's dipole. Melting eight pairs again in r²SCAN moved their mean barriers by up to 0.7 eV, and the standard errors leave that out.", "A stack has a gap if r²SCAN gives it over 0.3 eV at its one k-point. The others are averaged in, and the mean is unsound if they are the majority.", "By our own rule, a cell is partly crystallised if its cations' strongest Bragg peak is over half a perfect crystal's. Glassy ones have 0.15 to 0.4 of it, and some lie between.", "The hybrid's gaps of these glasses can miss those of real films by about 2 eV either way. Silica's is 9.9 eV against a measured 8.9 (Afanas'ev and Stesmans, 2000)."], "this_stack": {"electron_barrier_ev": 3.948, "hole_barrier_ev": 1.212, "r2scan_gap_at_one_k_point_ev": 0.272}, "mean_of_all_stacks": {"electron_barrier_ev": 3.283, "hole_barrier_ev": 1.877, "percent_with_a_gap": 70.0}, "partly_crystallised": false, "strongest_bragg_peak_of_the_cations": 0.199, "mean_atom_of_the_channel_faces": {"bonds_to_insulator_anions": 2.0, "bonds_to_insulator_cations": 0.0, "bonds_along_the_face": 0.0, "share_with_under_four_bonds": 0.125}, "largest_force_left_ev_angstrom": 0.246, "quench_ps": 13.8, "structure_from_learned_potential": {"lattice_angstrom": [[11.81, 0.0, 0.0], [0.0, 11.81, 0.0], [0.0, 0.0, 33.437]], "sites_fractional": [["In", 0.0054, 0.0223, 0.4303], ["In", 0.254, 0.2445, 0.4439], ["In", 0.9997, 0.4718, 0.4405], ["In", 0.2151, 0.7115, 0.4496], ["In", 0.5331, 0.0288, 0.4416], ["In", 0.7768, 0.2709, 0.4469], ["In", 0.5333, 0.5191, 0.4333], ["In", 0.7706, 0.7604, 0.4346], ["P", 0.1417, 0.3755, 0.3963], ["P", 0.3861, 0.1312, 0.3993], ["P", 0.1306, 0.8691, 0.4015], ["P", 0.3749, 0.6371, 0.401], ["P", 0.6436, 0.3742, 0.395], ["P", 0.8727, 0.1434, 0.3917], ["P", 0.6249, 0.8779, 0.3977], ["P", 0.8913, 0.6217, 0.3959], ["In", 0.0096, 0.2596, 0.3516], ["In", 0.2563, 0.0011, 0.3552], ["In", 0.007, 0.7551, 0.3523], ["In", 0.259, 0.508, 0.3536], ["In", 0.5055, 0.2564, 0.3528], ["In", 0.7522, 0.0038, 0.3526], ["In", 0.4978, 0.7548, 0.3534], ["In", 0.7578, 0.5061, 0.3514], ["P", 0.125, 0.125, 0.309], ["P", 0.375, 0.375, 0.309], ["P", 0.125, 0.625, 0.309], ["P", 0.375, 0.875, 0.309], ["P", 0.625, 0.125, 0.309], ["P", 0.875, 0.375, 0.309], ["P", 0.625, 0.625, 0.309], ["P", 0.875, 0.875, 0.309], ["In", 0.0, 0.0, 0.2649], ["In", 0.25, 0.25, 0.2649], ["In", 0.0, 0.5, 0.2649], ["In", 0.25, 0.75, 0.2649], ["In", 0.5, 0.0, 0.2649], ["In", 0.75, 0.25, 0.2649], ["In", 0.5, 0.5, 0.2649], ["In", 0.75, 0.75, 0.2649], ["P", 0.125, 0.375, 0.2207], ["P", 0.375, 0.125, 0.2207], ["P", 0.125, 0.875, 0.2207], ["P", 0.375, 0.625, 0.2207], ["P", 0.625, 0.375, 0.2207], ["P", 0.875, 0.125, 0.2207], ["P", 0.625, 0.875, 0.2207], ["P", 0.875, 0.625, 0.2207], ["In", 0.0, 0.25, 0.1766], ["In", 0.25, 0.0, 0.1766], ["In", 0.0, 0.75, 0.1766], ["In", 0.25, 0.5, 0.1766], ["In", 0.5, 0.25, 0.1766], ["In", 0.75, 0.0, 0.1766], ["In", 0.5, 0.75, 0.1766], ["In", 0.75, 0.5, 0.1766], ["P", 0.125, 0.125, 0.1324], ["P", 0.375, 0.375, 0.1324], ["P", 0.125, 0.625, 0.1324], ["P", 0.375, 0.875, 0.1324], ["P", 0.625, 0.125, 0.1324], ["P", 0.875, 0.375, 0.1324], ["P", 0.625, 0.625, 0.1324], ["P", 0.875, 0.875, 0.1324], ["In", 0.9994, 0.0012, 0.0876], ["In", 0.2507, 0.249, 0.089], ["In", 0.0011, 0.5017, 0.0902], ["In", 0.2609, 0.7415, 0.0882], ["In", 0.5076, 0.9906, 0.0877], ["In", 0.7538, 0.2428, 0.0883], ["In", 0.5064, 0.4934, 0.0858], ["In", 0.7542, 0.746, 0.0885], ["P", 0.1265, 0.3785, 0.0477], ["P", 0.3771, 0.1218, 0.0484], ["P", 0.1343, 0.8729, 0.0476], ["P", 0.3867, 0.6214, 0.0388], ["P", 0.6344, 0.3662, 0.0427], ["P", 0.8712, 0.1154, 0.0407], ["P", 0.6312, 0.8616, 0.0446], ["P", 0.8816, 0.6252, 0.0442], ["In", 0.9707, 0.2818, 0.0065], ["In", 0.2779, 0.9777, 0.0059], ["In", 0.0184, 0.7451, 0.0039], ["In", 0.2352, 0.513, 0.0016], ["In", 0.5225, 0.2165, 0.003], ["In", 0.7367, 0.9956, 0.995], ["In", 0.5262, 0.7336, 0.9925], ["In", 0.8029, 0.4551, 0.0049], ["O", 0.7221, 0.9801, 0.7405], ["O", 0.7023, 0.8354, 0.6789], ["O", 0.3202, 0.1203, 0.8057], ["Si", 0.7479, 0.5371, 0.4966], ["Zr", 0.5048, 0.1608, 0.7046], ["O", 0.8851, 0.5513, 0.4892], ["O", 0.1471, 0.9949, 0.8015], ["Zr", 0.4924, 0.2577, 0.596], ["O", 0.4205, 0.61, 0.8723], ["O", 0.7549, 0.2468, 0.6429], ["Si", 0.3228, 0.5819, 0.6917], ["Si", 0.4859, 0.3555, 0.9248], ["Si", 0.5018, 0.9776, 0.9505], ["O", 0.6243, 0.2895, 0.7066], ["Si", 0.0623, 0.8654, 0.7075], ["Si", 0.6307, 0.9062, 0.7117], ["O", 0.572, 0.9271, 0.8356], ["O", 0.7644, 0.61, 0.618], ["Si", 0.9336, 0.9152, 0.9305], ["O", 0.9218, 0.9562, 0.5622], ["O", 0.8439, 0.5661, 0.7544], ["Si", 0.9925, 0.6164, 0.5139], ["O", 0.5788, 0.2655, 0.9064], ["O", 0.4145, 0.3981, 0.6026], ["Si", 0.2585, 0.805, 0.5469], ["O", 0.5554, 0.4687, 0.9399], ["N", 0.7039, 0.5145, 0.8778], ["O", 0.4478, 0.7358, 0.7995], ["O", 0.2757, 0.3042, 0.5011], ["O", 0.2365, 0.4224, 0.9513], ["O", 0.193, 0.0597, 0.6094], ["O", 0.3396, 0.1507, 0.715], ["N", 0.6675, 0.3028, 0.5736], ["O", 0.0643, 0.5759, 0.7859], ["Zr", 0.2205, 0.072, 0.7429], ["Si", 0.6298, 0.3505, 0.5298], ["Zr", 0.0112, 0.2912, 0.7234], ["Si", 0.2754, 0.9661, 0.9134], ["Si", 0.7022, 0.8044, 0.9279], ["N", 0.1326, 0.8707, 0.5621], ["O", 0.2777, 0.8287, 0.9051], ["O", 0.8984, 0.5604, 0.8315], ["Zr", 0.8847, 0.2519, 0.8245], ["N", 0.1329, 0.9912, 0.6992], ["Si", 0.7951, 0.2868, 0.5987], ["O", 0.3194, 0.9043, 0.754], ["O", 0.4271, 0.3012, 0.9629], ["O", 0.0295, 0.8215, 0.9465], ["Zr", 0.073, 0.0739, 0.6516], ["O", 0.3436, 0.914, 0.8338], ["O", 0.3426, 0.4843, 0.8126], ["O", 0.1272, 0.0902, 0.5353], ["O", 0.0439, 0.3218, 0.5523], ["N", 0.3604, 0.6809, 0.729], ["Si", 0.2606, 0.7766, 0.7484], ["Si", 0.1115, 0.6797, 0.8138], ["Zr", 0.9905, 0.9723, 0.8283], ["N", 0.8098, 0.8755, 0.9544], ["O", 0.0197, 0.5415, 0.5533], ["O", 0.956, 0.5716, 0.6538], ["O", 0.678, 0.6155, 0.4641], ["N", 0.2013, 0.0377, 0.8771], ["Si", 0.6437, 0.9354, 0.8756], ["Si", 0.4413, 0.0083, 0.54], ["O", 0.9385, 0.3228, 0.4696], ["O", 0.1592, 0.2876, 0.8912], ["O", 0.4867, 0.1921, 0.6473], ["O", 0.353, 0.505, 0.5349], ["O", 0.8891, 0.0974, 0.4965], ["O", 0.6816, 0.072, 0.8776], ["O", 0.9485, 0.3766, 0.7846], ["O", 0.202, 0.0131, 0.9519], ["Si", 0.7117, 0.5788, 0.7738], ["Zr", 0.8853, 0.4945, 0.8921], ["N", 0.7949, 0.4957, 0.9463], ["O", 0.7688, 0.4463, 0.6727], ["Si", 0.1313, 0.3751, 0.9269], ["O", 0.845, 0.8945, 0.804], ["O", 0.4559, 0.2832, 0.7711], ["N", 0.7056, 0.3987, 0.4923], ["O", 0.7244, 0.6894, 0.8019], ["O", 0.1058, 0.1496, 0.4588], ["O", 0.4017, 0.0231, 0.9203], ["N", 0.5567, 0.8223, 0.7422], ["Zr", 0.4775, 0.9108, 0.7881], ["O", 0.9263, 0.3436, 0.8692], ["O", 0.8446, 0.2695, 0.7158], ["Si", 0.1867, 0.0075, 0.5661], ["Si", 0.4928, 0.6987, 0.753], ["O", 0.4956, 0.3343, 0.5259], ["Si", 0.4171, 0.484, 0.8537], ["O", 0.9502, 0.9059, 0.8814], ["Si", 0.9986, 0.8507, 0.5496], ["O", 0.3103, 0.7152, 0.5762], ["O", 0.0541, 0.4889, 0.9164], ["N", 0.9293, 0.9121, 0.7265], ["O", 0.7171, 0.9353, 0.5142], ["Si", 0.7456, 0.313, 0.6865], ["O", 0.7212, 0.0037, 0.5884], ["O", 0.6916, 0.1038, 0.4637], ["O", 0.0124, 0.8218, 0.6631], ["O", 0.1919, 0.5851, 0.6742], ["O", 0.0594, 0.4366, 0.7024], ["O", 0.113, 0.1966, 0.7558], ["N", 0.1335, 0.7679, 0.7302], ["O", 0.2684, 0.7827, 0.5004], ["O", 0.4458, 0.0099, 0.4926], ["Si", 0.0154, 0.4264, 0.5815], ["Zr", 0.0224, 0.2051, 0.5094], ["N", 0.9045, 0.0272, 0.6383], ["N", 0.5745, 0.5779, 0.7538], ["O", 0.3979, 0.3937, 0.8896], ["O", 0.1018, 0.4476, 0.6193], ["Zr", 0.0905, 0.6709, 0.9142], ["N", 0.1694, 0.6572, 0.8606], ["O", 0.8944, 0.0841, 0.7858], ["O", 0.3154, 0.9461, 0.5529], ["O", 0.5587, 0.0067, 0.6917], ["Si", 0.623, 0.1949, 0.8675], ["O", 0.7063, 0.7843, 0.574], ["Si", 0.0807, 0.512, 0.6631], ["O", 0.9308, 0.6677, 0.895], ["Zr", 0.3265, 0.7382, 0.8521], ["N", 0.9536, 0.7478, 0.5233], ["Si", 0.686, 0.6492, 0.5808], ["O", 0.7177, 0.4567, 0.7971], ["O", 0.5076, 0.1746, 0.8413], ["O", 0.982, 0.129, 0.8562], ["O", 0.4125, 0.4271, 0.4613], ["O", 0.0537, 0.2766, 0.9521], ["O", 0.2322, 0.7323, 0.7962], ["N", 0.5874, 0.8971, 0.9218], ["O", 0.3953, 0.5961, 0.6513], ["Zr", 0.3986, 0.5673, 0.5925], ["Si", 0.6693, 0.423, 0.8408], ["Si", 0.2546, 0.0189, 0.8314], ["O", 0.0559, 0.2235, 0.6712], ["Si", 0.7866, 0.0143, 0.4828], ["O", 0.9666, 0.0458, 0.9407], ["O", 0.5555, 0.6183, 0.5849], ["O", 0.8487, 0.9216, 0.4532], ["Si", 0.4509, 0.1705, 0.798], ["Si", 0.841, 0.5095, 0.6379], ["O", 0.7295, 0.5803, 0.5415], ["Zr", 0.0812, 0.1408, 0.9072], ["Si", 0.8437, 0.9698, 0.7619], ["O", 0.1366, 0.6412, 0.9744], ["Zr", 0.4431, 0.4512, 0.7652], ["O", 0.5329, 0.9194, 0.5584], ["O", 0.5083, 0.0769, 0.7688], ["Zr", 0.8446, 0.74, 0.8395], ["O", 0.3531, 0.4639, 0.716], ["O", 0.5332, 0.4359, 0.832], ["N", 0.5839, 0.0712, 0.976], ["N", 0.714, 0.281, 0.8421], ["Zr", 0.8606, 0.8866, 0.6707], ["N", 0.8791, 0.4071, 0.6017], ["O", 0.4381, 0.1269, 0.5619], ["N", 0.7372, 0.8226, 0.8785], ["O", 0.0887, 0.5992, 0.4774], ["Si", 0.8524, 0.0447, 0.593], ["Si", 0.6676, 0.5415, 0.9269], ["O", 0.4266, 0.89, 0.9809], ["Si", 0.6684, 0.9083, 0.559], ["O", 0.0158, 0.7787, 0.819], ["Si", 0.9382, 0.5169, 0.787], ["Si", 0.3749, 0.3989, 0.5066], ["N", 0.6439, 0.6797, 0.9457], ["O", 0.8639, 0.1776, 0.5777]]}, "structure_after_r2scan": {"lattice_angstrom": [[11.81, 0.0, 0.0], [0.0, 11.81, 0.0], [0.0, 0.0, 33.437]], "sites_fractional": [["In", 0.9976, 0.0179, 0.4314], ["In", 0.2463, 0.2451, 0.4428], ["In", 0.989, 0.472, 0.44], ["In", 0.2017, 0.7039, 0.4503], ["In", 0.5231, 0.0238, 0.4418], ["In", 0.7657, 0.2675, 0.4467], ["In", 0.5183, 0.5115, 0.434], ["In", 0.763, 0.7572, 0.4384], ["P", 0.1343, 0.3765, 0.396], ["P", 0.3801, 0.1297, 0.399], ["P", 0.125, 0.8662, 0.4022], ["P", 0.3665, 0.636, 0.4016], ["P", 0.6359, 0.3732, 0.395], ["P", 0.8669, 0.1401, 0.392], ["P", 0.6207, 0.8739, 0.3987], ["P", 0.883, 0.6228, 0.3968], ["In", 0.0054, 0.2556, 0.3522], ["In", 0.2522, 0.9976, 0.3558], ["In", 0.0033, 0.7525, 0.3528], ["In", 0.2559, 0.5052, 0.3537], ["In", 0.5019, 0.2527, 0.3528], ["In", 0.7484, 0.9998, 0.3532], ["In", 0.4945, 0.7516, 0.354], ["In", 0.7538, 0.5034, 0.3519], ["P", 0.125, 0.125, 0.309], ["P", 0.375, 0.375, 0.309], ["P", 0.125, 0.625, 0.309], ["P", 0.375, 0.875, 0.309], ["P", 0.625, 0.125, 0.309], ["P", 0.875, 0.375, 0.309], ["P", 0.625, 0.625, 0.309], ["P", 0.875, 0.875, 0.309], ["In", 0.0, 0.0, 0.2649], ["In", 0.25, 0.25, 0.2649], ["In", 0.0, 0.5, 0.2649], ["In", 0.25, 0.75, 0.2649], ["In", 0.5, 0.0, 0.2649], ["In", 0.75, 0.25, 0.2649], ["In", 0.5, 0.5, 0.2649], ["In", 0.75, 0.75, 0.2649], ["P", 0.125, 0.375, 0.2207], ["P", 0.375, 0.125, 0.2207], ["P", 0.125, 0.875, 0.2207], ["P", 0.375, 0.625, 0.2207], ["P", 0.625, 0.375, 0.2207], ["P", 0.875, 0.125, 0.2207], ["P", 0.625, 0.875, 0.2207], ["P", 0.875, 0.625, 0.2207], ["In", 0.0, 0.25, 0.1766], ["In", 0.25, 0.0, 0.1766], ["In", 0.0, 0.75, 0.1766], ["In", 0.25, 0.5, 0.1766], ["In", 0.5, 0.25, 0.1766], ["In", 0.75, 0.0, 0.1766], ["In", 0.5, 0.75, 0.1766], ["In", 0.75, 0.5, 0.1766], ["P", 0.125, 0.125, 0.1324], ["P", 0.375, 0.375, 0.1324], ["P", 0.125, 0.625, 0.1324], ["P", 0.375, 0.875, 0.1324], ["P", 0.625, 0.125, 0.1324], ["P", 0.875, 0.375, 0.1324], ["P", 0.625, 0.625, 0.1324], ["P", 0.875, 0.875, 0.1324], ["In", 0.9966, 0.0023, 0.0886], ["In", 0.2489, 0.251, 0.0896], ["In", 0.9982, 0.5014, 0.0894], ["In", 0.2592, 0.7422, 0.088], ["In", 0.5044, 0.9934, 0.0873], ["In", 0.75, 0.2494, 0.0878], ["In", 0.5014, 0.4965, 0.0859], ["In", 0.7498, 0.7508, 0.0886], ["P", 0.1241, 0.378, 0.0458], ["P", 0.3758, 0.1271, 0.0484], ["P", 0.1319, 0.8765, 0.0488], ["P", 0.3783, 0.6203, 0.0374], ["P", 0.6281, 0.3711, 0.0415], ["P", 0.8618, 0.1126, 0.0405], ["P", 0.6251, 0.8634, 0.0438], ["P", 0.8828, 0.6338, 0.0439], ["In", 0.9974, 0.2437, 0.0081], ["In", 0.2753, 0.9813, 0.007], ["In", 0.0207, 0.7553, 0.0025], ["In", 0.2272, 0.5157, 0.9973], ["In", 0.5131, 0.2226, 0.9998], ["In", 0.7243, 0.9969, 0.9922], ["In", 0.5136, 0.7374, 0.9916], ["In", 0.7608, 0.5053, 0.003], ["O", 0.6967, 0.9744, 0.7325], ["O", 0.6644, 0.8417, 0.6724], ["O", 0.2891, 0.1188, 0.8045], ["Si", 0.729, 0.5296, 0.4967], ["Zr", 0.4677, 0.1618, 0.7048], ["O", 0.8655, 0.5474, 0.4897], ["O", 0.1168, 0.9897, 0.8032], ["Zr", 0.464, 0.2565, 0.5957], ["O", 0.3871, 0.6066, 0.8708], ["O", 0.7237, 0.2401, 0.6421], ["Si", 0.2931, 0.5778, 0.6904], ["Si", 0.4569, 0.3563, 0.9232], ["Si", 0.4888, 0.9809, 0.9501], ["O", 0.5959, 0.283, 0.7066], ["Si", 0.0275, 0.8606, 0.7081], ["Si", 0.5917, 0.9039, 0.7071], ["O", 0.5418, 0.9223, 0.8349], ["O", 0.7362, 0.6025, 0.6173], ["Si", 0.9171, 0.9174, 0.9287], ["O", 0.902, 0.9562, 0.5611], ["O", 0.814, 0.5622, 0.7527], ["Si", 0.9719, 0.6123, 0.5147], ["O", 0.5496, 0.2649, 0.9056], ["O", 0.3815, 0.3954, 0.5982], ["Si", 0.2377, 0.8037, 0.5461], ["O", 0.5239, 0.4733, 0.9365], ["N", 0.6774, 0.5147, 0.8753], ["O", 0.4194, 0.7338, 0.7977], ["O", 0.2507, 0.306, 0.5007], ["O", 0.2119, 0.4195, 0.9487], ["O", 0.1746, 0.0598, 0.6072], ["O", 0.3026, 0.1457, 0.7154], ["N", 0.6398, 0.2999, 0.5732], ["O", 0.0343, 0.5727, 0.7853], ["Zr", 0.1854, 0.0606, 0.742], ["Si", 0.6066, 0.3469, 0.5289], ["Zr", 0.9834, 0.2839, 0.7225], ["Si", 0.2601, 0.9693, 0.9146], ["Si", 0.6855, 0.8039, 0.9265], ["N", 0.1117, 0.8697, 0.5605], ["O", 0.269, 0.8341, 0.9038], ["O", 0.8669, 0.5528, 0.8297], ["Zr", 0.8516, 0.2488, 0.8217], ["N", 0.1059, 0.9808, 0.6958], ["Si", 0.7666, 0.2812, 0.5983], ["O", 0.2883, 0.9001, 0.7525], ["O", 0.4041, 0.3064, 0.9635], ["O", 0.011, 0.8209, 0.9441], ["Zr", 0.054, 0.0736, 0.6499], ["O", 0.3146, 0.9132, 0.8317], ["O", 0.3101, 0.4791, 0.8111], ["O", 0.1117, 0.0866, 0.5322], ["O", 0.0206, 0.3174, 0.5525], ["N", 0.3297, 0.6766, 0.7278], ["Si", 0.2291, 0.7721, 0.7472], ["Si", 0.0799, 0.6802, 0.8119], ["Zr", 0.9553, 0.9655, 0.8246], ["N", 0.7933, 0.8772, 0.9518], ["O", 0.996, 0.5369, 0.5541], ["O", 0.9276, 0.5643, 0.6533], ["O", 0.6628, 0.6096, 0.4635], ["N", 0.1852, 0.0433, 0.8787], ["Si", 0.6172, 0.9325, 0.8741], ["Si", 0.422, 0.0052, 0.5388], ["O", 0.9272, 0.3242, 0.4677], ["O", 0.13, 0.293, 0.8876], ["O", 0.4485, 0.2004, 0.648], ["O", 0.3349, 0.5107, 0.5302], ["O", 0.8764, 0.1021, 0.4956], ["O", 0.651, 0.0706, 0.8759], ["O", 0.9182, 0.3726, 0.7825], ["O", 0.1897, 0.0034, 0.955], ["Si", 0.68, 0.573, 0.771], ["Zr", 0.8567, 0.4861, 0.8899], ["N", 0.7629, 0.4769, 0.944], ["O", 0.7397, 0.439, 0.6721], ["Si", 0.1052, 0.3755, 0.9248], ["O", 0.8031, 0.8911, 0.8028], ["O", 0.4248, 0.2795, 0.7691], ["N", 0.6857, 0.3916, 0.4915], ["O", 0.6907, 0.6832, 0.7995], ["O", 0.0961, 0.1512, 0.4563], ["O", 0.3864, 0.0284, 0.9218], ["N", 0.5257, 0.8205, 0.7397], ["Zr", 0.447, 0.9084, 0.7868], ["O", 0.8988, 0.3356, 0.8679], ["O", 0.8175, 0.2599, 0.714], ["Si", 0.168, 0.0058, 0.5644], ["Si", 0.4627, 0.6959, 0.7511], ["O", 0.4724, 0.3335, 0.524], ["Si", 0.3846, 0.4805, 0.8522], ["O", 0.9304, 0.9089, 0.8796], ["Si", 0.9768, 0.849, 0.549], ["O", 0.2846, 0.7126, 0.5757], ["O", 0.0239, 0.4865, 0.9161], ["N", 0.9073, 0.9228, 0.7308], ["O", 0.7024, 0.9361, 0.514], ["Si", 0.7166, 0.3057, 0.6859], ["O", 0.7011, 0.9933, 0.5893], ["O", 0.6799, 0.1016, 0.4629], ["O", 0.9571, 0.8139, 0.6679], ["O", 0.1622, 0.5819, 0.6736], ["O", 0.031, 0.4331, 0.7032], ["O", 0.0741, 0.1823, 0.7562], ["N", 0.1008, 0.7641, 0.7304], ["O", 0.2516, 0.7827, 0.4996], ["O", 0.4273, 0.0116, 0.4913], ["Si", 0.9887, 0.4211, 0.582], ["Zr", 0.0131, 0.2076, 0.5073], ["N", 0.886, 0.0271, 0.6378], ["N", 0.5433, 0.5742, 0.7512], ["O", 0.3669, 0.3894, 0.8881], ["O", 0.0748, 0.4411, 0.6198], ["Zr", 0.0565, 0.666, 0.9126], ["N", 0.1357, 0.6644, 0.8598], ["O", 0.8459, 0.0855, 0.7869], ["O", 0.2962, 0.9429, 0.5515], ["O", 0.5187, 0.008, 0.6902], ["Si", 0.5924, 0.1939, 0.8663], ["O", 0.6838, 0.7756, 0.5701], ["Si", 0.0519, 0.5064, 0.6634], ["O", 0.8975, 0.6623, 0.8936], ["Zr", 0.2979, 0.7388, 0.8514], ["N", 0.932, 0.7449, 0.5228], ["Si", 0.6602, 0.6426, 0.58], ["O", 0.6854, 0.4517, 0.7947], ["O", 0.4762, 0.1749, 0.8404], ["O", 0.9569, 0.1261, 0.8512], ["O", 0.3915, 0.4155, 0.4584], ["O", 0.0285, 0.2762, 0.9498], ["O", 0.2031, 0.7293, 0.7954], ["N", 0.5691, 0.8952, 0.9217], ["O", 0.3657, 0.5903, 0.6498], ["Zr", 0.3718, 0.5651, 0.5909], ["Si", 0.6387, 0.4216, 0.8389], ["Si", 0.2265, 0.0184, 0.8317], ["O", 0.0358, 0.2224, 0.6704], ["Si", 0.7752, 0.015, 0.4833], ["O", 0.9529, 0.0474, 0.9393], ["O", 0.5287, 0.6165, 0.5843], ["O", 0.8403, 0.9215, 0.4546], ["Si", 0.4197, 0.1683, 0.7971], ["Si", 0.8127, 0.503, 0.6376], ["O", 0.7004, 0.5682, 0.5413], ["Zr", 0.0528, 0.1453, 0.9006], ["Si", 0.8068, 0.9699, 0.7618], ["O", 0.1229, 0.6409, 0.9719], ["Zr", 0.4114, 0.4486, 0.7636], ["O", 0.5142, 0.9152, 0.5558], ["O", 0.4802, 0.0747, 0.7685], ["Zr", 0.8097, 0.7314, 0.8369], ["O", 0.3235, 0.4587, 0.7141], ["O", 0.5025, 0.4358, 0.8309], ["N", 0.5735, 0.0757, 0.9741], ["N", 0.683, 0.28, 0.8409], ["Zr", 0.8217, 0.9046, 0.6761], ["N", 0.8522, 0.4004, 0.6016], ["O", 0.4184, 0.1227, 0.5614], ["N", 0.7121, 0.8205, 0.8765], ["O", 0.0707, 0.5963, 0.4786], ["Si", 0.8306, 0.0408, 0.593], ["Si", 0.6414, 0.5381, 0.9244], ["O", 0.4188, 0.8934, 0.9822], ["Si", 0.6495, 0.9026, 0.5579], ["O", 0.9788, 0.7754, 0.8156], ["Si", 0.9088, 0.5127, 0.7849], ["Si", 0.3533, 0.3982, 0.505], ["N", 0.6322, 0.6766, 0.9464], ["O", 0.8332, 0.1726, 0.5769]]}, "definitions": "The barrier for holes is the channel's valence edge less the insulator's, and that for electrons is the insulator's conduction edge less the channel's. By our own rule, the glass's valence edge passes over one filled level for every 20 anions, which in oxides usually puts it 0.2 to 0.7 eV under the highest, and with nitrogen can put it further. Its conduction edge passes over up to as many empty levels that are spread over fewer than ten atoms.", "run_times": ["r²SCAN and HSE06 on the channel's crystal in our DFT code (8 atoms): 28 s on 16 vCPUs (AMD EPYC).", "melt, quench and vibrations of the glass with PET-MAD, 6 runs (113 atoms): 938 to 1,040 s each on 4 vCPUs (Intel Xeon).", "r²SCAN relaxation of the glass in our DFT code, 6 runs (113 atoms): 189 to 367 s each on 16 vCPUs (AMD EPYC).", "levels of the glass in our DFT code, once with HSE06 and twice with dielectric-dependent PBE0, 6 runs (113 atoms): 261 to 456 s each on 16 vCPUs (AMD EPYC, Intel Xeon).", "melt and quench of the insulator on the channel with PET-MAD, 10 runs (257 atoms): 576 to 1,178 s each on 16 vCPUs (AMD EPYC, Intel Xeon).", "r²SCAN relaxation of the stack in our DFT code, 10 runs (257 atoms): 259 to 619 s each on 16 vCPUs (AMD EPYC, Intel Xeon)."]}